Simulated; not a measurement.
{"material": "amorphous SiO₂/largely crystalline HfO₂ with an oxide layer of 75% Gd and 25% Zr", "family": "dipole layers between amorphous silica and largely crystalline hafnia", "design": {"dopant": "Zr", "codopant": "Gd", "share": 75}, "added_cations_1e14_per_cm2": {"Gd": 5.44, "Zr": 1.81}, "method": "Learned potentials made this structure. NEP89 quenched the two films, and PET-MAD relaxed them, and then, with every mass set to 25 u, melted the middle of the stack at 5000 K, held it at 3200 K for 4.5 ps, cooled it to 1400 K in 9 ps and then to 100 K, and relaxed it. r²SCAN in VASP at 420 eV (PAW, Γ point, dipole correction) then relaxed it for up to 12 steps, towards 0.12 eV/Å. Atoms tagged 0 stayed where the potentials put them, and those tagged 2 moved as one body. A threshold shift is the vacuum step of a blank, which is the same stack with a layer of HfO₂, less this stack's. The learned potential is poor for open 4f shells, so it melted Y in place of Gd, and only the DFT relaxation tells the two apart. There Gd is trivalent, with its 4f electrons held in the core, so their levels are left out of the gap. Our DFT code has no PAW file of Eu, Gd or Yb with 4f in the core, so VASP calculated these cells. The undoped ones are our DFT code's.", "check_against_measurements": "This method missed its check: for six elements, differences between mean shifts were 0.32 V off, where 0.25 was allowed and predicting no change gives 0.44. That supports a large change's direction, and not its size. The other quantities are unchecked. Measured with Gd alone, in other stacks: about −0.35 V from a cap of unknown dose, though +0.11 V without the gate's silicon overlayer (Caraveo-Frescas et al., Applied Physics Letters, 2012). No measured shift was compared for Zr.", "limits": "There is no silicon channel, gate metal or fixed charge, and the layer was put at the interface by hand. The potentials have no explicit long-range electrostatics. PET-MAD's energies favour large dipoles more than r²SCAN's do, so it probably exaggerates differences between layers. The slab's free faces can set its gap. The melt's height is fixed by an assumed volume for each oxide, which the added thickness mostly repeats.", "note": "This is one small glass. Its step scatters from glass to glass by 0.6 to 1.2 V, depending on the layer, so only the mean of many is a prediction. A state's shares are of its weight inside VASP's PAW spheres, and another division would give other shares.", "zero_of_the_shifts": "The blank only adds HfO₂ to HfO₂, which should shift nothing, yet its vacuum step lies 0.26 ± 0.05 V from that of the stack with no layer, for an unknown cause. So the zero of these shifts is unsure by about that much, and those from the blank were mostly more negative than the measured ones. This layer's mean shift is negative from the blank and positive from the stack with no layer, so the calculation doesn't show which way it moves a threshold.", "threshold_shift_of_all_cells_V": {"mean": -0.244, "standard_error": 0.07, "cells": 128, "mean_from_the_stack_with_no_layer": 0.021}, "r2SCAN": {"vacuum_step_hafnia_less_silica_eV": -1.581, "slab_gap_eV": 4.102, "highest_filled_state_shares": {"Si": 0.0, "O": 0.84, "Hf": 0.1, "Gd": 0.06, "Zr": 0.0}, "lowest_empty_state_shares": {"Si": 0.0, "O": 0.14, "Hf": 0.86, "Gd": 0.0, "Zr": 0.0}, "threshold_shift_V": -0.024, "largest_force_left_eV_per_angstrom": 0.072, "dopants": {"Gd": {"effective_coordination_number": 5.52, "oxygen_bond_angstrom": 2.288, "share_of_its_oxygens_on_Si": 0.33, "share_of_its_oxygens_on_Hf": 0.59}, "Zr": {"effective_coordination_number": 3.91, "oxygen_bond_angstrom": 1.965, "share_of_its_oxygens_on_Si": 0.5, "share_of_its_oxygens_on_Hf": 0.25}}, "Si_O_Si_bridges": 43, "oxygens_on_one_Si": 10, "O_O_bonds": 0}, "structure_from_the_learned_potentials": {"cell_angstrom": [10.5, 10.5, 30.0], "elements": "Si Si O O Si O O Si O Si Si Si O O O O Si Si O O O O Si O O O O O Si O Si O O O O O Si O Si O Si O O O O O O O O O Si O Si Si Si Si O Si O O O O O Si Si O O O O O O Si O Hf O Hf O O O O O O O O O Hf O Hf Hf O O O O O O Hf Hf O Hf Hf O O O O O O Hf Hf O Hf Hf Hf O O Hf O Hf O O Hf O Hf O O Hf Hf O Hf O O O O O O Hf O O O O Hf O Hf O O Gd O O O O O O Gd O O Zr Gd Gd O O Zr Gd Gd O O O", "tags": "011000010001101000101101010110100101011010111000000101110001111011010101222121111121211212211212111121122221112122212222222212112221112211221111111111111111111111111", "positions_angstrom": [[4.136, 7.156, 6.664], [9.974, 0.385, 14.644], [7.671, 2.367, 11.349], [8.192, 3.64, 8.983], [0.783, 10.255, 6.316], [3.46, 0.611, 9.348], [5.888, 6.121, 8.883], [3.964, 6.612, 11.864], [10.328, 5.417, 8.261], [1.398, 2.364, 6.81], [1.23, 7.497, 6.236], [7.453, 9.997, 12.796], [8.567, 0.138, 13.782], [1.045, 3.868, 6.386], [2.7, 2.8, 10.529], [9.166, 0.664, 9.182], [3.33, 0.616, 7.741], [4.938, 7.411, 9.28], [4.252, 9.13, 15.031], [4.761, 0.127, 7.202], [7.368, 0.395, 20.43], [8.712, 7.098, 12.301], [5.347, 4.935, 7.861], [3.275, 0.517, 11.982], [4.253, 4.158, 8.77], [6.221, 0.613, 12.41], [7.31, 9.97, 7.417], [1.108, 6.445, 10.363], [9.166, 8.184, 11.158], [4.71, 5.647, 6.545], [8.58, 3.433, 10.54], [0.608, 2.029, 8.191], [0.932, 1.259, 5.681], [1.087, 0.733, 10.446], [3.703, 7.352, 8.223], [3.742, 5.136, 11.245], [5.804, 9.42, 7.486], [5.21, 2.878, 10.966], [8.506, 5.568, 12.816], [8.168, 1.87, 7.036], [10.484, 1.539, 9.604], [9.794, 10.191, 6.913], [10.431, 1.915, 14.437], [6.013, 3.083, 13.434], [2.795, 7.817, 11.674], [0.265, 6.257, 5.792], [1.03, 7.616, 7.865], [5.348, 8.243, 6.418], [2.071, 10.156, 7.335], [5.714, 8.797, 8.989], [7.937, 3.423, 7.409], [10.065, 2.808, 10.516], [8.584, 0.428, 7.66], [2.653, 1.148, 10.667], [3.983, 3.764, 10.356], [1.23, 7.388, 11.702], [6.418, 3.913, 7.232], [10.377, 4.962, 6.699], [2.784, 7.264, 5.808], [4.991, 7.412, 10.887], [0.194, 8.626, 11.543], [8.458, 4.789, 11.388], [1.912, 4.5, 15.265], [0.256, 6.779, 9.03], [6.233, 2.257, 12.066], [8.153, 9.432, 11.413], [2.973, 2.084, 7.112], [9.393, 7.56, 9.643], [0.846, 8.879, 5.465], [1.015, 6.721, 13.128], [8.918, 4.305, 6.454], [6.439, 4.176, 14.595], [3.507, 0.316, 24.471], [10.126, 7.314, 23.007], [5.993, 2.065, 22.707], [8.59, 5.445, 20.432], [5.99, 5.564, 22.714], [4.607, 7.317, 20.585], [7.176, 8.595, 19.279], [7.372, 3.784, 20.843], [7.202, 2.426, 18.765], [4.609, 9.316, 18.555], [0.741, 9.063, 22.715], [9.894, 3.795, 20.755], [0.739, 5.565, 22.72], [0.678, 7.249, 19.221], [1.947, 2.345, 18.618], [2.214, 2.065, 24.099], [5.926, 0.421, 19.012], [8.755, 3.813, 24.476], [8.716, 2.07, 22.512], [9.888, 5.625, 18.93], [9.849, 0.344, 20.902], [3.469, 2.072, 22.515], [7.017, 0.222, 17.353], [10.126, 3.814, 23.004], [3.14, 2.076, 20.299], [2.087, 8.657, 18.661], [0.56, 3.775, 18.919], [8.556, 2.065, 20.413], [5.991, 9.064, 22.712], [1.972, 7.21, 20.725], [4.519, 5.259, 18.698], [3.467, 9.062, 22.518], [3.504, 3.814, 24.474], [8.713, 5.563, 22.519], [2.212, 5.563, 24.104], [3.336, 9.082, 20.325], [9.797, 1.997, 18.82], [8.682, 9.239, 20.444], [2.212, 9.063, 24.102], [3.252, 8.981, 16.766], [8.755, 0.317, 24.466], [8.754, 7.314, 24.477], [7.461, 9.063, 24.1], [9.634, 7.334, 20.838], [10.129, 0.315, 22.999], [6.314, 3.813, 24.525], [3.464, 5.563, 22.517], [7.463, 2.065, 24.096], [3.504, 7.313, 24.472], [4.879, 0.315, 23.001], [6.316, 0.316, 24.525], [1.064, 3.813, 24.531], [3.204, 5.54, 20.344], [7.461, 5.563, 24.102], [1.986, 7.468, 16.142], [5.914, 3.873, 19.419], [1.066, 0.315, 24.525], [1.064, 7.316, 24.535], [6.313, 7.315, 24.528], [2.182, 0.07, 16.75], [2.167, 0.289, 20.28], [4.718, 2.11, 18.99], [4.876, 3.814, 23.0], [8.715, 9.06, 22.517], [4.59, 3.881, 20.915], [1.888, 5.594, 18.575], [0.741, 2.066, 22.712], [4.876, 7.312, 23.001], [4.649, 0.197, 20.836], [5.754, 7.252, 18.546], [6.978, 5.717, 19.254], [2.06, 3.879, 20.549], [0.922, 0.339, 18.399], [10.213, 3.654, 16.962], [9.614, 4.974, 13.798], [5.248, 4.945, 15.398], [6.901, 7.425, 16.902], [4.437, 7.197, 16.964], [9.909, 8.953, 18.78], [5.791, 7.238, 15.014], [9.574, 0.264, 16.248], [4.401, 6.875, 13.35], [0.587, 7.824, 14.774], [4.365, 9.441, 12.925], [8.373, 2.074, 16.943], [9.447, 7.692, 15.685], [7.495, 3.45, 15.558], [0.163, 3.81, 15.043], [3.244, 5.423, 16.65], [8.37, 8.951, 17.097], [6.537, 8.869, 13.494], [0.545, 9.744, 14.264], [7.101, 5.479, 13.708]]}, "structure_after_r2SCAN": {"cell_angstrom": [10.5, 10.5, 30.0], "elements": "Si Si O O Si O O Si O Si Si Si O O O O Si Si O O O O Si O O O O O Si O Si O O O O O Si O Si O Si O O O O O O O O O Si O Si Si Si Si O Si O O O O O Si Si O O O O O O Si O Hf O Hf O O O O O O O O O Hf O Hf Hf O O O O O O Hf Hf O Hf Hf O O O O O O Hf Hf O Hf Hf Hf O O Hf O Hf O O Hf O Hf O O Hf Hf O Hf O O O O O O Hf O O O O Hf O Hf O O Gd O O O O O O Gd O O Zr Gd Gd O O Zr Gd Gd O O O", "tags": "011000010001101000101101010110100101011010111000000101110001111011010101222121111121211212211212111121122221112122212222222212112221112211221111111111111111111111111", "positions_angstrom": [[4.136, 7.156, 6.664], [10.047, 0.239, 14.526], [7.689, 2.419, 11.359], [8.192, 3.64, 8.983], [0.783, 10.255, 6.316], [3.46, 0.611, 9.348], [5.888, 6.121, 8.883], [3.968, 6.559, 11.832], [10.328, 5.417, 8.261], [1.398, 2.364, 6.81], [1.23, 7.497, 6.236], [7.466, 9.968, 12.732], [8.571, 0.058, 13.76], [1.045, 3.868, 6.386], [2.671, 2.789, 10.52], [9.166, 0.664, 9.182], [3.33, 0.616, 7.741], [4.938, 7.411, 9.28], [4.269, 9.056, 14.936], [4.761, 0.127, 7.202], [7.369, 0.33, 20.183], [8.775, 7.12, 12.316], [5.347, 4.935, 7.861], [3.266, 0.548, 11.984], [4.253, 4.158, 8.77], [6.258, 0.594, 12.337], [7.31, 9.97, 7.417], [1.166, 6.413, 10.298], [9.208, 8.182, 11.141], [4.71, 5.647, 6.545], [8.617, 3.445, 10.525], [0.608, 2.029, 8.191], [0.932, 1.259, 5.681], [1.084, 0.692, 10.423], [3.703, 7.352, 8.223], [3.741, 5.096, 11.206], [5.804, 9.42, 7.486], [5.206, 2.81, 10.871], [8.564, 5.575, 12.78], [8.168, 1.87, 7.036], [10.491, 1.524, 9.597], [9.794, 10.191, 6.913], [10.514, 1.754, 14.24], [5.923, 3.055, 13.342], [2.841, 7.816, 11.599], [0.265, 6.257, 5.792], [1.03, 7.616, 7.865], [5.348, 8.243, 6.418], [2.071, 10.156, 7.335], [5.714, 8.797, 8.989], [7.937, 3.423, 7.409], [10.088, 2.791, 10.52], [8.584, 0.428, 7.66], [2.639, 1.14, 10.657], [3.969, 3.727, 10.327], [1.291, 7.355, 11.618], [6.418, 3.913, 7.232], [10.377, 4.962, 6.699], [2.784, 7.264, 5.808], [5.024, 7.376, 10.891], [0.252, 8.59, 11.491], [8.561, 4.823, 11.344], [2.021, 4.334, 14.97], [0.256, 6.779, 9.03], [6.224, 2.23, 11.991], [8.203, 9.432, 11.364], [2.973, 2.084, 7.112], [9.401, 7.542, 9.636], [0.846, 8.879, 5.465], [1.116, 6.589, 12.988], [8.918, 4.305, 6.454], [6.466, 4.12, 14.465], [3.469, 0.213, 24.225], [10.088, 7.211, 22.761], [5.955, 1.962, 22.461], [8.585, 5.342, 20.212], [5.952, 5.46, 22.468], [4.566, 7.22, 20.383], [7.082, 8.558, 19.12], [7.357, 3.68, 20.63], [7.214, 2.372, 18.532], [4.56, 9.221, 18.36], [0.703, 8.959, 22.469], [9.878, 3.704, 20.542], [0.701, 5.462, 22.474], [0.663, 7.142, 19.028], [1.968, 2.269, 18.408], [2.176, 1.962, 23.853], [5.91, 0.292, 18.802], [8.717, 3.71, 24.23], [8.678, 1.966, 22.266], [9.879, 5.516, 18.713], [9.819, 0.244, 20.662], [3.431, 1.968, 22.269], [6.988, 0.144, 17.133], [10.088, 3.711, 22.758], [3.143, 1.993, 20.07], [2.045, 8.568, 18.48], [0.574, 3.687, 18.716], [8.543, 1.988, 20.18], [5.953, 8.96, 22.466], [1.939, 7.1, 20.524], [4.513, 5.156, 18.516], [3.429, 8.959, 22.272], [3.466, 3.711, 24.228], [8.675, 5.46, 22.273], [2.174, 5.46, 23.858], [3.302, 9.004, 20.114], [9.804, 1.959, 18.611], [8.645, 9.152, 20.229], [2.174, 8.96, 23.856], [3.205, 8.86, 16.604], [8.717, 0.214, 24.22], [8.716, 7.211, 24.231], [7.423, 8.959, 23.854], [9.605, 7.226, 20.613], [10.091, 0.211, 22.753], [6.276, 3.71, 24.279], [3.426, 5.46, 22.271], [7.425, 1.962, 23.85], [3.466, 7.21, 24.226], [4.841, 0.212, 22.755], [6.278, 0.213, 24.279], [1.026, 3.709, 24.285], [3.176, 5.437, 20.134], [7.423, 5.46, 23.856], [1.892, 7.348, 16.007], [5.915, 3.778, 19.22], [1.028, 0.212, 24.279], [1.026, 7.213, 24.289], [6.275, 7.212, 24.282], [2.214, -0.013, 16.551], [2.18, 0.212, 20.067], [4.74, 1.998, 18.798], [4.838, 3.711, 22.754], [8.677, 8.957, 22.271], [4.566, 3.773, 20.688], [1.88, 5.503, 18.395], [0.703, 1.963, 22.466], [4.838, 7.209, 22.755], [4.651, 0.08, 20.616], [5.703, 7.148, 18.399], [6.944, 5.644, 19.119], [2.044, 3.78, 20.341], [0.89, 0.25, 18.17], [10.353, 3.566, 16.731], [9.686, 5.032, 13.786], [5.314, 4.856, 15.33], [6.889, 7.271, 16.829], [4.406, 7.116, 16.808], [9.87, 8.822, 18.592], [5.84, 7.178, 14.899], [9.692, 0.156, 16.143], [4.339, 6.76, 13.337], [0.491, 7.608, 14.616], [4.359, 9.406, 12.832], [8.399, 1.977, 16.717], [9.276, 7.612, 15.417], [7.598, 3.385, 15.318], [0.268, 3.666, 14.808], [3.253, 5.295, 16.448], [8.339, 8.853, 16.926], [6.545, 8.831, 13.396], [0.552, 9.541, 14.127], [7.125, 5.426, 13.588]]}, "run_times": ["melt and quench of 2 cells with the learned potential PET-MAD, 64 runs (165 atoms): 2,067 to 12,737 s each on 4 vCPUs (AMD EPYC, Intel Xeon).", "r²SCAN relaxation in VASP, 128 runs (165 atoms): 1,001 to 4,158 s each on 16 vCPUs (AMD EPYC, Intel Xeon).", "HSE06 single point in VASP, 4 runs (165 atoms): 1,374 to 1,859 s each on 16 vCPUs (AMD EPYC, Intel Xeon)."]}